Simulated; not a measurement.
{"formula": "Co2N", "space_group": "Pnnm", "property": "dilute substitutional solute", "of": {"solute": "Nb", "on_the_site_of": "Co"}, "method": {"name": "r²SCAN supercell, relaxed in a fixed cell and corrected for its strain", "program": "dft", "known_error": "In pure non-magnetic metals, plain r²SCAN missed 22 measured heats of solution by 0.13 eV on average and up to 0.5, 32 changes of volume by 0.6 Å³ and up to 3.8, with transition metals' the worst, and 18 bindings with a vacancy by 0.07 eV and up to 0.2, and all three heats at saturation were 0.3 to 0.7 eV too high; no compound was checked; no magnet was checked in this functional."}, "notes": ["One atom of Nb took the place of one of Co in an antiferromagnetic supercell of 96 atoms that repeats every 10.3 Å, and the atoms were relaxed in the fixed cell.", "The remaining notes are on the crystal's structure and ground state.", "r²SCAN can give a metal moments that are too large, or that the real one lacks, and can choose the wrong order.", "r²SCAN puts the magnetic metals Cr, Fe and Co too low in energy beside many of their compounds, so this crystal's energy above the hull may be too high."], "caution": "The crystal's structure or ground state is in some doubt; see the notes after the results.", "values": {"replaces": "Co", "heat_of_solution_from_its_element_eV": -1.37, "chemical_potential_of_the_replaced_atom_for_that_heat_from_its_element_eV": 0.0, "heat_of_solution_at_saturation_eV": 1.5, "change_of_volume_Å3_per_solute_atom": 9.2}, "structure": {"cell": {"a": 4.297, "b": 4.575, "c": 2.796}, "sites": [["Co", "4g", 0.2603, 0.3274, 0], ["N", "2a", 0, 0, 0]], "relaxed_in": "r²SCAN", "starting_structure": "a measured one from the Crystallography Open Database"}, "ground_state": {"method": "r²SCAN", "program": "dft", "energy_above_hull_meV_per_atom": 197, "magnetic_order": "antiferromagnetic"}, "notes_on_the_results": {"notes": ["Its heat of solution on Co is −1.37 eV, counted from bcc Nb (space group Im-3m), so dissolving it gives off heat. By these energies the host lies above a mixture of other phases, and so can't grow in equilibrium. The conditions that those would set stand in for its growth, with a chemical potential, counted from the element at 0 K, of 0.00 eV for Co. Those conditions are richer in its gas than 1 bar at 1000 K, so that limit isn't kept here. At saturation the heat on Co is 1.50 eV, with chemical potentials, counted from the elements at 0 K, of −2.87 eV for Nb and 0.00 eV for Co, in equilibrium with elemental Co and solid Nb₃N₅ from the Materials Project. The higher the heat at saturation, the less dissolves there. The other elements' sites weren't calculated, and may be cheaper. The host lies 192 meV per atom above its competing phases of other formulas, and is taken as level with them for the chemical potentials, which is a convention: setting them by the host and some of those phases could move a heat by many times that much. Such a host may gain by merely losing an atom of Co, so this heat doesn't show that the Nb is bound in the empty site.", "Relaxing moves the nearest atoms: 3 N by 0.12 Å outwards on average. The Nb ends 0.03 Å off the site, and as nearest neighbours has 3 N at 2.00 to 2.03 Å. By the cell's stress and the host's bulk modulus, each atom of Nb would swell the crystal by 9.2 Å³, or 100% of a mean atom's volume. For the fixed cell's strain, 0.04 eV has been taken off its energy there. For a large misfit, larger cells changed the heats by up to 0.2 eV in our three tests, and may change them by more. The Nb itself has next to no moment. The cell has a net moment of 2.51 μB.", "No site between the atoms was calculated. The cell was relaxed again after the Nb had been pushed 0.3 Å off its place, so that no symmetry could hold it. That gained no more than 0.02 eV. A lower form may still have been missed. Zero-point motion and the entropy of vibrations are left out.", "The remaining notes are on the crystal's structure and ground state.", "In its magnetic order, a distortion shifts atoms by up to 0.01 Å, which is averaged out in the structure that is given."]}, "run_times": {"this_property": ["Choice of a supercell: 3 s on 16 vCPUs (AMD EPYC).", "r²SCAN single point, 5 runs (spin-polarised): from 24 s (12 atoms, 1,536 k-points) to 5.0 min (96 atoms, 3×3×3 k-mesh) on 16 vCPUs (AMD EPYC), summing to 11 min.", "r²SCAN single point (96 atoms, 192 k-points, spin-polarised): 20 min on 32 vCPUs (Intel Xeon).", "r²SCAN relaxation in a fixed cell, 3 runs (96 atoms, 3×3×3 k-mesh, spin-polarised): from 6.1 min (5 steps) to 8.9 min (7 steps) on 16 vCPUs (AMD EPYC), summing to 23 min.", "Together these used 20 vCPU-hours.", "Its runs, timed or not, include those on the perfect crystal, but not any shared ones behind its elements' energies and its competing phases."]}}